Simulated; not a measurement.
{"property": "capture of carriers at a defect's level", "host": "zinc-blende GaAs", "formula": "GaAs", "space_group": "F-43m", "defect": "Te on a site of As next to a vacancy of Ga", "symbol": "Te_As–v_Ga", "level": "(-1/-2)", "series": ["Capture at the levels of Te_As–v_Ga in zinc-blende GaAs", "Capture at the (-1/-2) level of Te_As in zinc-blende GaAs, alone and with a neighbouring defect", "Capture at the (-1/-2) level of v_Ga in zinc-blende GaAs, alone and with a neighbouring defect"], "method": "Every value is calculated by DFT, and not measured, in our plane-wave PAW DFT code. Each is under its method's name: the screened hybrid HSE06; DD-r²SCAN, which is r²SCAN with a share of 1/ε∞ = 0.086 of unscreened exact exchange; the middle-range hybrid HISS; or plain r²SCAN, whose gap is too narrow. The cell has 216 sites, on r²SCAN's lattice, with one mean-value k-point and smooth cutoffs centred on 300 eV (HSE06 and HISS) and 360 eV (DD-r²SCAN and r²SCAN). The defect's runs and the band edges take large frozen cores for As. Each charge's start came from a search of many sites, shapes and spins in r²SCAN and HSE06, on an earlier build. HSE06 relaxed those starts. To find two states that a downhill path joins, one charge's structure is then given the other charge and relaxed. Each method relaxed both states at those spins, and followed each along the line through the minima, with closed shells kept unpolarised. Lower electronic states were searched for at both minima's structures, and not at the other points. The points take a looser SCF tolerance than the default, which moved a test's energy by under 0.2 meV. Where the carrier leaves its orbital on the defect, the difference of the two curves is extended as a straight line. Levels have Kumagai and Oba's correction (Phys. Rev. B 89, 195205), and count from that method's own band edges. The ions beyond the cell are added, as a second vibration that a point charge displaces, to the relaxation energies, Huang–Rhys factors, light, barriers and cross-sections. Cross-sections follow Alkauskas, Yan and Van de Walle (Phys. Rev. B 90, 075202), on each method's anharmonic curves. All take HSE06's electron–phonon coupling with the bands within 26 meV of the edge, uncorrected for the cell's charge, and a point charge's Sommerfeld factor at HSE06's harmonic mean mass. That analysis is by our own code. There is no spin–orbit coupling, dispersion term, vibrational entropy or narrowing of the gap by vibrations.", "lab_check": {"result": "This kind missed most of the marks that were set before it was compared with measurements. Only its levels passed. The figures are HSE06's, mostly for Si, Ge and GaN, and no gate oxide or silicon nitride was checked.", "levels": "Passed in HSE06 and DD-r²SCAN, and missed in the other two. 55 of 57 were found, and missed by 0.13 eV on average (10% of the gap), and by up to 0.67. DD-r²SCAN's missed by 0.13, HISS's by 0.18 and r²SCAN's by 0.28. Differences within a host missed by 0.14 eV, which is 90% of their mean size, though those over 0.2 eV had the right sign in 93% of pairs. The only three in oxides (Ga₂O₃ and ZnO) were all about 0.4 eV too shallow (34 to 71% of their depth). HSE06's gaps of GaN and AlN are 8% too narrow, and the other hybrids' 5 to 16% too wide. Oxides' gaps may be further off.", "relaxation_energies": "Missed. 20 were too large by 0.17 eV on average (53% of the measured mean), as an offset and not a factor, and the other hybrids' were larger still. In GaN about 0.07 eV of that comes from how the measured ones are defined. Changes within a host were good to 28%, and those over 0.1 eV had the right sign in 96% of pairs. Ten phonon energies were 37% too low, largely as they leave out the ions beyond the cell.", "light": "Missed. All 16 energies were too low, by 0.45 eV on average (17%; DD-r²SCAN's missed by 12% and HISS's by 11%) and by up to 1.3 in ZnO, though changes over 0.2 eV within a host all had the right sign. Ten widths in GaN were within 11% on average, but their order was unreliable.", "cross_sections": "Missed badly. 30 of 44 got a value. The 16 that release under three times their relaxation energy were off by a median factor of 10, and by up to 10⁵. The other 14 were off by a median factor of about 6,000, and by up to 10¹⁰ or more, nearly all too low, as were all 7 at attractive centres.", "barriers": "Missed. The cross-sections' own had a value for only 11, which missed by 0.02 eV on average, or as much as their size. Of the 16 classical barriers on the curves, 8 were under 0.1 eV, and the rest were 0.12 to 2.3 eV. So a high barrier or a small cross-section here doesn't show that the real capture is slow."}, "known_error": "A random sample, of 69 levels of 25 defects, was repeated in HSE06 in a cell about twice as large, at one k-point. In gaps over 2 eV the levels moved by 0.3% of the gap on average, the relaxation energies by 1.5% of their mean and the barriers by 5% of theirs. In narrower gaps those were 1.3%, 7% and 27%, the last mostly in a few cases. Cross-sections typically moved under twofold, but at worst by over 10⁵ (in Ge). By the later, fuller set of those repeats, about one in nine distances between the minima, and one in seven Huang–Rhys factors, moved by 10% or more. Searching 26 crossings in all coordinates changed their barriers by about 20% of their mean, and lowered 5 by over 0.1 eV. In a small cell, VASP's HSE06 repeated 172 sums of the two relaxation energies to 0.3% of their mean in the wider gaps, and to 0.5% in the narrower. In one more it ended in another electronic state, and was 55% higher. A barrier that rests on an extended curve is rough. Searching 61 defects again, with three times the random moves, found a lower state at 7 of their 183 stable charges (4%).", "definitions": "Q is the mass-weighted distance along the straight line from the higher charge's minimum (x = 0) to the lower's (x = 1). A charge's relaxation energy is its energy at the other's structure above its own minimum. Its phonon energy is from the cell's curvature along Q about that minimum, and its Huang–Rhys factor counts the phonons in its relaxation. A barrier on the curves is the least classical energy at which the two states meet, with the carrier at its band's edge. Tunnelling or a crossing off the line can make a real activation energy far lower, and a repulsive centre's field adds to it. Marcus's is (released − λ)²/4λ, for the mean relaxation energy λ, where the two are within twofold. A capture is inverted if it releases more than the final charge's relaxation energy. Light's energies are vertical ones, between the level and that band's edge. They're given where they lie in the gap and both charges keep the carrier on the defect, and don't show that it glows. A width is at half height, for a Gaussian. It takes one vibration along the line for all those in the cell, and so is narrower than they would give wherever soft and stiff ones both take part. A cross-section is for direct capture by many phonons alone, into one final structure, and is the coefficient over √(3kT/m), with the density-of-states mass. It leaves out capture through excited or hydrogen-like states, other vibrations, Auger capture and light, so a real one can be far larger. The carrier is taken to be in its band, though many oxides trap holes by themselves. A host's atom between the sites, with an empty site beside it, has sometimes just swung aside by about 1 Å, with its bonds whole. A small v is a vacancy.", "notes_with_values_in_HSE06_unless_they_name_another_method": ["Some of these results are doubtful; see the notes after them."], "band_gap_eV": {"HSE06": 1.35, "DD-r²SCAN": 1.35, "HISS": 1.72, "r²SCAN": 0.96}, "level_above_valence_band_eV": {"HSE06": 0.5, "DD-r²SCAN": 0.53, "HISS": 0.7, "r²SCAN": 0.37}, "distance_between_the_minima_u½Å": {"HSE06": 3.31, "DD-r²SCAN": 3.23, "HISS": 3.88, "r²SCAN": 1.96}, "longest_move_of_an_atom_Å": {"HSE06": 0.23, "DD-r²SCAN": 0.24, "HISS": 0.31, "r²SCAN": 0.09}, "part_of_each_relaxation_energy_from_ions_beyond_the_cell_eV": 0.01, "states": [{"charge": -1, "net_spin_μB": 1, "structure_in_HSE06": "One Te lies on a 4-fold site of As, with 3 Ga at 2.63 to 2.65 Å. A 4-fold site of Ga is empty, 2.20 Å from the Te.", "relaxation_is_a_rough_one_from_an_extended_curve_in": "HSE06 and DD-r²SCAN", "relaxation_energy_eV": {"HSE06": 0.14, "DD-r²SCAN": 0.13, "HISS": 0.24, "r²SCAN": 0.08}, "phonon_energy_meV": {"HSE06": 11, "DD-r²SCAN": 11, "HISS": 13, "r²SCAN": 12}, "Huang_Rhys_factor": {"HSE06": 12.0, "DD-r²SCAN": 11.0, "HISS": 18.0, "r²SCAN": 5.6}}, {"charge": -2, "net_spin_μB": 0, "structure_in_HSE06": "One Te lies on a 4-fold site of As, with 3 Ga at 2.63 Å. A 4-fold site of Ga is empty, 2.21 Å from the Te.", "relaxation_energy_eV": {"HSE06": 0.25, "DD-r²SCAN": 0.25, "HISS": 0.37, "r²SCAN": 0.1}, "phonon_energy_meV": {"HSE06": 14, "DD-r²SCAN": 14, "HISS": 14, "r²SCAN": 14}, "Huang_Rhys_factor": {"HSE06": 18.0, "DD-r²SCAN": 18.0, "HISS": 25.0, "r²SCAN": 6.8}}], "electron_capture": {"reaction": "Te_As–v_Ga(-1) + e⁻ → Te_As–v_Ga(-2)", "centre": "repulsive", "energy_released_eV": {"HSE06": 0.85, "DD-r²SCAN": 0.82, "HISS": 1.01, "r²SCAN": 0.59}, "barrier_rests_on_an_extended_curve_in": "HSE06, DD-r²SCAN and HISS", "barrier_on_the_curves_eV": {"HSE06": 0.24, "DD-r²SCAN": 0.21, "HISS": 0.28, "r²SCAN": 0.36}, "Marcus's_barrier_eV": {"HSE06": 0.53, "DD-r²SCAN": 0.51, "HISS": 0.42, "r²SCAN": 0.69}, "emitted_light_eV": {"HSE06": 0.59, "DD-r²SCAN": 0.56, "HISS": 0.64, "r²SCAN": 0.49}, "its_width_at_0_K_eV": {"HSE06": 0.16, "DD-r²SCAN": 0.16, "HISS": 0.18, "r²SCAN": 0.1}, "absorbed_light_that_frees_the_carrier_eV": {"HISS": 1.25, "r²SCAN": 0.67}, "doubts_on_the_cross_section": "In HSE06 the capture releases over three times its relaxation energy, where one vibration gives far too little, and other routes usually take over.", "direct_multiphonon_cross_section_at_300_K_cm²": {"HSE06": 1.8e-20, "DD-r²SCAN": 4e-20, "HISS": 5e-21, "r²SCAN": 9.4e-22}, "its_range_among_the_hybrids_in_decades": 0.9, "in_HSE06": {"coupling_eV_per_u½Å": 0.0036, "coupling_taken_at": "Te_As–v_Ga(-1)", "Sommerfeld_factor_at_300_K": 0.24, "coefficient_at_300_K_cm³_per_s": 8.4e-13, "cross_section_cm²": {"150 K": 4.2e-23, "450 K": 2.3e-19}, "its_activation_energy_near_300_K_eV": 0.19}}, "hole_capture": {"reaction": "Te_As–v_Ga(-2) + h⁺ → Te_As–v_Ga(-1)", "centre": "attractive", "energy_released_eV": {"HSE06": 0.5, "DD-r²SCAN": 0.53, "HISS": 0.7, "r²SCAN": 0.37}, "barrier_rests_on_an_extended_curve_in": "HSE06, DD-r²SCAN, HISS and r²SCAN", "barrier_on_the_curves_eV": {"HSE06": "0.2 to 0.3, by where the extension begins", "DD-r²SCAN": "0.2 to 0.4, by where the extension begins", "HISS": "0.2 to 0.8, by where the extension begins", "r²SCAN": 0.37}, "Marcus's_barrier_eV": {"HSE06": 0.11, "DD-r²SCAN": 0.15, "HISS": 0.13, "r²SCAN": 0.21}, "emitted_light_eV": {"HISS": 0.47, "r²SCAN": 0.29}, "its_width_at_0_K_eV": {"r²SCAN": 0.08}, "absorbed_light_that_frees_the_carrier_eV": {"HSE06": 0.75, "DD-r²SCAN": 0.79, "HISS": 1.07, "r²SCAN": 0.47}, "doubts_on_the_cross_section": "An attractive centre often captures much faster through its hydrogen-like states.", "direct_multiphonon_cross_section_at_300_K_cm²": {"r²SCAN": 1.4e-16}, "in_HSE06": {"coupling_eV_per_u½Å": 0.03, "coupling_taken_at": "Te_As–v_Ga(-1)", "Sommerfeld_factor_at_300_K": 8.7}}, "agreement_between_methods": {"the_level_lies": {"in the gap's lower half": "HSE06, DD-r²SCAN, HISS and r²SCAN"}, "the_electron's_capture_is": {"inverted": "HSE06, DD-r²SCAN, HISS and r²SCAN"}, "the_hole's_capture_is": {"inverted": "HSE06, DD-r²SCAN, HISS and r²SCAN"}, "range_of_λ_among_the_hybrids_as_percent_of_its_mean": 48}, "atoms_in_HSE06": {"orbital_that_takes_the_carrier": "By Löwdin's projections at x = 0.5 and one k-point, which can make like atoms differ, it has 36% on As3 (mostly p) and 8% on As2 (mostly p), and 19% on the half of the atoms that is furthest from the defect.", "bonds_and_near_distances_that_change_most_Å_from_-1_to_-2": ["As1–As3 3.723 → 3.547", "As3–Te1 3.767 → 3.593", "As3–As2 3.715 → 3.573", "Ga4–As3 2.455 → 2.421", "Ga4–As4 2.461 → 2.494", "As6–Ga4 2.449 → 2.480", "Ga5–As5 2.464 → 2.495", "As7–Ga5 2.450 → 2.480", "Ga6–As8 2.451 → 2.481"], "shortest_distances_between_a_vacancy's_neighbours_Å": ["As–As 3.56 → 3.55 (4.01 in the perfect crystal)", "As–Te 3.58 → 3.57 (4.01 in the perfect crystal)", "As–Te 3.61 → 3.59 (4.01 in the perfect crystal)", "As–As 3.72 → 3.55 (4.01 in the perfect crystal)", "As–As 3.71 → 3.57 (4.01 in the perfect crystal)", "As–Te 3.77 → 3.59 (4.01 in the perfect crystal)"], "columns": "atom | place at x = 0, in Å from the defect's middle | move to x = 1, in Å | moments at x = 0 and 1, in μB | Bader charges likewise", "nearest_atoms": ["Te1 | 0.65 -0.63 -0.63 | -0.02 -0.02 -0.02 | 0.02 0.00 | -0.51 -0.49", "As1 | -1.89 1.91 -0.60 | -0.02 -0.02 -0.01 | 0.02 0.00 | -0.66 -0.64", "As2 | -1.89 -0.60 1.93 | -0.03 -0.03 -0.04 | 0.05 0.00 | -0.66 -0.65", "As3 | 0.73 2.03 2.04 | -0.12 -0.13 -0.15 | 0.47 0.00 | -0.57 -0.65", "Ga1 | 2.24 0.67 -2.28 | 0.00 0.01 0.03 | 0.00 0.00 | 0.79 0.78", "Ga2 | 2.23 -2.27 0.67 | 0.00 0.02 0.01 | 0.00 0.00 | 0.79 0.78", "Ga3 | -0.69 -2.24 -2.25 | 0.00 -0.01 -0.01 | 0.01 0.00 | 0.79 0.78", "Ga4 | 2.14 3.44 0.61 | -0.03 -0.03 0.12 | 0.03 0.00 | 0.79 0.77", "Ga5 | 2.15 0.61 3.46 | -0.05 0.12 -0.05 | 0.02 0.00 | 0.79 0.77", "Ga6 | -0.69 3.44 3.45 | 0.12 -0.05 -0.05 | 0.02 0.00 | 0.80 0.78", "As4 | 3.61 2.05 -0.79 | -0.02 0.02 0.03 | 0.00 0.00 | -0.82 -0.82", "As5 | 3.61 -0.79 2.06 | -0.02 0.03 0.01 | 0.00 0.00 | -0.82 -0.82", "As6 | 0.74 4.87 -0.81 | 0.02 -0.02 0.03 | 0.00 0.00 | -0.82 -0.82", "As7 | 0.75 -0.81 4.88 | 0.01 0.03 -0.03 | 0.00 0.00 | -0.82 -0.82", "As8 | -2.09 2.03 4.88 | 0.03 0.01 -0.03 | 0.00 0.00 | -0.82 -0.82"]}, "curves_in_HSE06": {"columns": "x | Q in u½Å | the cell's energy in eV above its own minimum, of Te_As–v_Ga(-1) | of Te_As–v_Ga(-2). Brackets mark a point that the curve leaves out, as one charge's electrons are changing their state there or before it, and a dash one that wasn't obtained.", "points": ["-3.58 | -11.86 | 2.594 | –", "-2.64 | -8.75 | 1.396 | (2.677)", "-1.78 | -5.90 | 0.616 | (1.712)", "-0.99 | -3.29 | 0.180 | 0.927", "0.00 | 0.00 | 0.000 | 0.240", "0.25 | 0.83 | 0.009 | 0.135", "0.50 | 1.65 | 0.034 | 0.060", "0.75 | 2.48 | 0.071 | 0.015", "1.00 | 3.31 | (0.116) | 0.000", "1.76 | 5.83 | (0.324) | 0.140", "2.58 | 8.53 | (0.796) | 0.597", "3.42 | 11.32 | – | 1.388", "4.35 | 14.40 | – | 2.561"]}, "host_crystal": {"primitive_cell_Å": ["2.8340 -2.8341 0.0000", "-2.8340 0.0000 -2.8340", "2.8340 2.8341 0.0000"], "supercell_matrix": [[3, 6, 3], [3, 0, 3], [3, 0, -3]], "nearest_image_Å": 17, "means_over_directions_in_r²SCAN": {"optical_permittivity": 11.67, "static_permittivity": 13.6, "mean_longitudinal_optical_phonon_meV": 36}, "masses_of_one_band_and_valley_in_HSE06": {"electron": {"density_of_states": 0.061, "harmonic_mean": 0.061}, "hole": {"density_of_states": 0.58, "harmonic_mean": 0.13}}}, "notes_on_the_results": {"notes_with_values_in_HSE06_unless_they_name_another_method": ["In HISS the range of the hole's barrier includes an extension from a point at which two orbitals seem to mix, which tends to be too high.", "In HISS the carrier changes its orbital on the defect between the minima. The curves keep to one orbital, so barriers beyond that change are less sure.", "In r²SCAN part of the carrier's orbital lies far from the defect's middle, so its values may depend on the cell's size.", "In this host bonds that should be equal can come out slightly unequal. "]}, "run_times": ["HSE06 relaxation and search for lower electronic states in our DFT code, 3 runs (215 atoms): 35 to 55 s each on one H100.", "HSE06 in our DFT code: both charges' relaxations, the points of both curves, and the searches for lower electronic states (215 atoms): 245 s on one H100.", "HSE06 relaxation of the perfect supercell, and band edges in the primitive cell, in our DFT code (216 atoms): 13 s on one H200.", "HSE06 electron–phonon couplings with the band edges in our DFT code (215 atoms): 182 s on one H100.", "DD-r²SCAN in our DFT code: both charges' relaxations, the points of both curves, and the searches for lower electronic states (215 atoms): 403 s on one H100.", "DD-r²SCAN relaxation of the perfect supercell, and band edges in the primitive cell, in our DFT code (216 atoms): 17 s on one H100.", "HISS in our DFT code: both charges' relaxations, the points of both curves, and the searches for lower electronic states (215 atoms): 265 s on one H100.", "HISS relaxation of the perfect supercell, and band edges in the primitive cell, in our DFT code (216 atoms): 24 s on one H100.", "r²SCAN in our DFT code: both charges' relaxations, the points of both curves, and the searches for lower electronic states (215 atoms): 2,056 s on 32 vCPUs (AMD EPYC 9755).", "r²SCAN relaxation of the perfect supercell, and band edges in the primitive cell, in our DFT code (216 atoms): 34 s on 32 vCPUs (AMD EPYC)."]}